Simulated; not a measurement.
{"formula": "CaB2C2", "space_group": "I4/mcm", "property": "self-trapping of a carrier as a small polaron", "of": {"carrier": "hole"}, "method": {"name": "r²SCAN supercell at one k-point, searched from several distortions in PBEsol, with the carrier's self-interaction avoided by taking its energy from an orbital of the distorted, neutral cell and its forces from a run with a twentieth of it", "program": "VASP 6.6.1, with our DFT code for the permittivities", "known_error": "In 34 cases in oxides and halides, of which only three were free holes, it agreed with measurement on whether a carrier traps itself."}, "notes": ["A starting distortion around a single atom was calculated for C and Ca, and for no other element."], "structure": {"cell": {"a": 5.346, "c": 7.391}, "sites": [["Ca", "4a", 0, 0, 0.25], ["B", "8h", 0.1385, 0.6385, 0], ["C", "8h", 0.3404, 0.8404, 0]], "relaxed_in": "r²SCAN", "starting_structure": "a calculated one from the Materials Project"}, "values": {"trapping_energy_eV": 0.0}, "ground_state": {"method": "r²SCAN", "program": "our DFT code", "energy_above_hull_meV_per_atom": 0, "magnetic_order": "none"}, "notes_on_the_results": {"notes": ["The supercell has 80 atoms, and its images lie 10.6 Å apart. In that cell, at one mean-value k-point, away from Γ, VASP relaxed two starting distortions with PBEsol, in which none bound the hole, and then the likeliest of them with r²SCAN. In r²SCAN, at that k-point, the undistorted cell's highest filled orbital is 71% on C, 16% on B and 13% on Ca, counting only what lies within spheres about the atoms.", "No self-trapped hole was found. From the likeliest starting structure it spread too far to count as localised in both functionals, even when the forces that it exerts on the atoms were artificially increased. So the trapping energy is given as 0. A large polaron, wider than the cell, isn't ruled out.", "The remaining notes are on the crystal's structure and ground state.", "At its size, the gap in r²SCAN is typically 20 to 40% too narrow, by our tests, and can be under half the real one."]}, "run_times": {"this_property": ["Our DFT code, r²SCAN single point (10 atoms, 5×5×5 k-mesh): 6 s on 4 vCPUs (AMD EPYC).", "Our DFT code, r²SCAN DFPT Γ-point phonons, permittivity and Born charges with their ground state (10 atoms, 192 k-points, 9×9×9 k-mesh for the density and further k-points of its own for the field's response): 22 s on 16 vCPUs (AMD EPYC)."]}}